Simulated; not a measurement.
{"formula": "Li3NdSb2", "space_group": "P-3m1", "property": "Mössbauer parameters", "of": {"nucleus": "121Sb"}, "method": {"name": "r²SCAN", "program": "our DFT code", "known_error": "In our tests its isomer shifts missed 16 measured ones by 0.5 mm/s on average, and its quadrupole couplings missed 83 measured ones of various elements, three of them Sb's, by 10% in the median."}, "notes": ["The parameters are for atoms at rest. Velocities are for the γ ray of 37.13 keV. The coupling is eQVzz, for the ground level's tabulated quadrupole moment Q of −543 mb (Stone, IAEA, INDC(NDS)-0833, 2021).", "The isomer shift is against InSb, from the density at the nucleus by a straight line that is fitted to the measured shifts of 16 sites. In our tests that line put InSb itself at +0.47 mm/s, and not at zero. How well it ranks similar crystals hasn't been tested. Any hyperfine field from the 4f moments of Nd is left out.", "Spin–orbit coupling is left out, which can move the gradients at and beside Sb. In our tests it moved some heavy elements' by next to nothing, and Bi's in Bi₂Se₃ by over half.", "The remaining notes are on the crystal's structure and ground state.", "Nd is calculated as trivalent, with its 4f electrons held in the core, so their moment and levels are left out. Its PAW file is pslibrary's, regenerated with an added f projector that was set by agreement with VASP.", "The ground state's values with spin–orbit coupling are our DFT code's without it, plus the changes that VASP finds in r²SCAN, since our DFT code can't add it with our PAW files that hold 4f electrons in the core."], "caution": "The crystal's structure or ground state is in some doubt; see the notes after the results.", "values": {"sites": {"Sb": {"isomer_shift_mm_per_s": 1.59, "quadrupole_coupling_mm_per_s": -0.44, "Vzz_1e21_V_per_m2": 1.0, "asymmetry": 0, "Vzz_axis": "along c (towards a neighbouring Li)"}}}, "structure": {"cell": {"a": 4.592, "c": 7.353}, "sites": [["Li", "1a", 0, 0, 0], ["Li", "2d", "1/3", "2/3", 0.1451], ["Nd", "1b", 0, 0, 0.5], ["Sb", "2d", "1/3", "2/3", 0.7556]], "relaxed_in": "r²SCAN", "starting_structure": "a calculated one from the Materials Project"}, "ground_state": {"method": "r²SCAN", "program": "our DFT code", "energy_above_hull_meV_per_atom": 0, "magnetic_order_without_4f_moments": "none"}, "notes_on_the_results": {"notes": ["By Löwdin's projections, Sb's valence shell holds 1.59 s and 4.44 p electrons, of which the p orbital along the axis of Vzz holds 1.48 electrons, and the two across it 1.48 each on average. These counts move charge from anions to cations, so they compare only between sites with like neighbours, and to about 0.03 electron. In our tests an imbalance of under 0.2 electron followed the gradient poorly. In a few test crystals an s electron was worth about −19 mm/s of shift, and a p electron +1.", "The remaining notes are on the crystal's structure and ground state.", "The ground state's bands, in r²SCAN, touch or overlap only slightly, and that functional can close a real gap."]}, "run_times": {"this_property": ["Our DFT code, r²SCAN single point with electric field gradients (6 atoms, 3,564 k-points): 11 s on 16 vCPUs (AMD EPYC).", "Our DFT code, r²SCAN single point with electric field gradients (6 atoms, 1,728 k-points): 16 s on 4 vCPUs (AMD EPYC).", "Our DFT code, r²SCAN single point (6 atoms, 847 k-points): 13 s on 4 vCPUs (AMD EPYC).", "Together these used 4.9 vCPU-minutes."]}}